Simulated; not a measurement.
{"formula": "Ba2HfOS3", "space_group": "Immm", "property": "band gap under pressure", "method": {"name": "r²SCAN, from cells of slightly less and more volume with the shape and atoms relaxed, at 0 K", "program": "dft", "known_error": "In our tests of r²SCAN on nine mostly stiff crystals without moments, the gap's dE/d ln V was on average 1.0 eV from the measured one and its dE/dP 7 meV per GPa, though a soft crystal's error per GPa can be many times that."}, "notes": ["The slopes leave out spin–orbit coupling, which can change them.", "The remaining notes are on the crystal's structure and ground state.", "The gap in r²SCAN is typically 20 to 30% too narrow, by our tests."], "values": {"gap_slope_with_pressure_meV_per_GPa": -15.8, "gap_slope_with_log_volume_eV": 1.15, "least_direct_gap_slope_with_log_volume_eV": 1.15, "hydrostatic_bulk_modulus_GPa": 72.8}, "structure": {"cell": {"a": 4.142, "b": 5.037, "c": 16.272}, "sites": [["Ba", "4i", 0, 0, 0.3543], ["Hf", "2a", 0, 0, 0], ["O", "2b", 0, 0.5, 0.5], ["S", "2d", 0.5, 0, 0.5], ["S", "4i", 0, 0, 0.16]], "relaxed_in": "r²SCAN", "starting_structure": "a calculated one from the Alexandria database"}, "ground_state": {"method": "r²SCAN", "program": "dft", "energy_above_hull_meV_per_atom": 53, "band_gap_eV": 2.03, "band_gap_with_spin_orbit_eV": 2.01, "magnetic_order": "none"}, "notes_on_the_results": {"notes": ["With 2% less and more volume (steps of 0.02 in ln V), and the shape and atoms relaxed, the pressure changes by +1.53 and −1.38 GPa, which is a bulk modulus of 72.8 GPa. Each 1% of volume changes a by 0.24%, b by 0.33% and c by 0.44%.", "The r²SCAN gap changes by −24 meV when squeezed and by +22 meV when stretched, so dE/d ln V is 1.15 eV and dE/dP is −15.8 meV per GPa.", "The gap stays direct, so the least direct gap has nearly the same slope."]}, "run_times": {"this_property": ["r²SCAN relaxation in a fixed cell, 6 runs (7 atoms, 240 k-points): from 8 s (1 step) to 13 s (4 steps) on 16 vCPUs (AMD EPYC), summing to 63 s.", "r²SCAN single point with band energies, 3 runs (7 atoms, 64 k-points, bands at 43 k-points): 10 to 11 s each on 4 vCPUs (AMD EPYC), summing to 32 s.", "Together these used 19 vCPU-minutes."]}}